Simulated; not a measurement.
{"formula": "ScZnIn", "space_group": "P6_3/mmc", "property": "plasma frequency and Fermi velocity", "method": {"name": "r²SCAN", "program": "The DFT code and BoltzTraP2 26.3.1", "known_error": "In our tests on 28 metals, its plasma frequencies missed the measured ones by 13% in the median and were mostly too high, most of all in the magnets Fe and FeSn, at 1.7 and 2.6 times the measured."}, "notes": ["The sums over the Fermi surface are at 300 K, without spin–orbit coupling, averaged over magnetic domains. The plasma frequency is Drude's, unscreened. All electrons are taken to have one mean free path λ, which isn't calculated. Correlations that make electrons heavier are left out.", "These are the figures of the magnetic order that is given, and can change much with that order."], "caution": "Some of these results are doubtful; see the notes after them.", "values": {"plasma_frequency_eV": 4.04, "rms_fermi_velocity_1e5_m_per_s": 4.71, "resistivity_times_mean_free_path_1e-16_ohm_m2": 15.5, "lowest_plasma_frequency_eV": 3.62, "highest_plasma_frequency_eV": 4.78, "resistivity_times_mean_free_path_along_best_axis_1e-16_ohm_m2": 12.1, "resistivity_times_mean_free_path_along_worst_axis_1e-16_ohm_m2": 18.0}, "structure": {"cell": {"a": 4.565, "c": 13.15}, "sites": [["Sc", "2a", 0, 0, 0], ["Sc", "2b", 0, 0, 0.25], ["Zn", "4f", "1/3", "2/3", 0.1346], ["In", "4f", "1/3", "2/3", 0.6201]], "relaxed_in": "r²SCAN", "starting_structure": "a calculated one from the Alexandria database"}, "ground_state": {"method": "r²SCAN", "program": "dft", "energy_above_hull_meV_per_atom": 43, "magnetic_order": "antiferromagnetic", "kind_of_order_is_decided_in_this_method": false}, "notes_on_the_results": {"notes": ["The plasma frequency is 3.62 eV in the ab plane and 4.78 along c, with a root mean square of 4.04. On their own k-mesh, these sums have 0.56 states per eV and atom at the Fermi level.", "The resistivity times λ is 18.0 × 10⁻¹⁶ Ω m² in the ab plane and 12.1 along c, with a harmonic mean of 15.5.", "A check of the slopes at some points suggests that the interpolation makes the plasma frequency about 4% too low.", "The remaining notes are on the crystal's structure and ground state.", "The crystal lies 43 meV per atom above another structure of this formula, one from OQMD in space group P6_3mc.", "The magnetic order is undecided, since the lowest states are too close to rank with confidence. DFT often gives a metal weak moments that the real one lacks, so this one's may not be real."]}, "run_times": {"this_property": ["r²SCAN single point with band energies, 35 runs (24 atoms, 288 k-points, spin-polarised): from 49 s (bands at 36 k-points) to 6.9 min (bands at 636 k-points) on 16 vCPUs, summing to 1.9 h.", "BoltzTraP2, band interpolation and Boltzmann transport, 5 runs (24 atoms, 26 bands): from 4 s (36 irreducible k-points) to 23 s (1,386 irreducible k-points) on 4 vCPUs (AMD EPYC), summing to 49 s.", "BoltzTraP2, band interpolation and Boltzmann transport, 2 runs (24 atoms, 26 bands): 57 s (3,696 irreducible k-points) and 7.5 min (10,183 irreducible k-points) on 32 vCPUs.", "Together these used 36 vCPU-hours."]}}